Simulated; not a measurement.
{"formula": "CsLiHgF4", "space_group": "P2_1/m", "property": "spin–orbit splittings at the band edges", "method": {"name": "r²SCAN with spin–orbit coupling", "program": "dft", "known_error": "In our tests on 11 semiconductors with no atom heavier than tellurium, r²SCAN's split-off energies were typically 5% under the measured ones (in Carrier and Wei, arXiv:cond-mat/0403409), while its gaps are usually too narrow, and its spin splittings have had only one test against measurement (Sakano et al., arXiv:1205.3005)."}, "notes": ["The bands, and so the gap, were made self-consistent with spin–orbit coupling, with no atom moved.", "The crystal has an inversion, which with time reversal keeps every level twofold, so no band's spins are split.", "The remaining notes are on the crystal's structure and ground state.", "The gap of a halide in r²SCAN is typically 25 to 35% too narrow, by our tests.", "With spin–orbit coupling a gap in r²SCAN is usually too narrow, so it needn't be nearer the real one than the gap without."], "structure": {"cell": {"a": 5.479, "b": 5.752, "c": 7.562, "beta": 98.24}, "sites": [["Cs", "2e", 0.2293, 0.25, 0.0844], ["Li", "2e", 0.345, 0.25, 0.6757], ["Hg", "2e", 0.8134, 0.25, 0.5412], ["F", "2e", 0.4107, 0.25, 0.4489], ["F", "2e", 0.6466, 0.25, 0.8136], ["F", "4f", 0.1224, 0.0099, 0.6913]], "relaxed_in": "r²SCAN", "starting_structure": "a calculated one from the Alexandria database"}, "values": {"r²SCAN_gap_without_the_coupling_eV": 3.21, "r²SCAN_gap_with_the_coupling_eV": 3.06, "valence_top_at": "Γ", "conduction_bottom_at": "Γ", "valence_spin_splitting_meV": 0, "valence_spin_splitting_coefficient_α_eV_Å": 0, "conduction_spin_splitting_meV": 0, "conduction_spin_splitting_coefficient_α_eV_Å": 0}, "ground_state": {"method": "r²SCAN", "program": "dft", "energy_above_hull_meV_per_atom": 60, "magnetic_order": "none"}, "notes_on_the_results": {"notes": ["Without the coupling, neither edge is a threefold level that lies clear of the other bands, so no split-off energy is given."]}, "run_times": {"this_property": ["r²SCAN+SOC single point with band energies (14 atoms, 36 k-points, with a search for the band edges over many further k-points): 17 s on 16 vCPUs (Intel Xeon)."]}}